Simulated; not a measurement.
{"formula": "Rb4KMg3F12", "space_group": "Im-3m", "property": "magnetic ground state among collinear orders", "method": {"name": "r²SCAN", "program": "dft", "known_error": "On oxides and halides that come out as metals without a U in our tests, it told rightly whether a magnet has a net moment or is an antiferromagnet in 25 of 44, and gave moments to 32 of 38 that have no magnetic order. Its competing phases and elements may have used any of our builds. Put on one zero, their energies agreed within 0.13 meV per atom in nine of ten, but about one magnetic run in fifty ended in another state."}, "notes": ["The moments are spins alone, and a site's is that within a sphere whose radius is about 0.4 of its atom's shortest bond.", "A label such as F1 counts that element's sites, in the structure's order.", "Without a U, r²SCAN can turn an insulating oxide or halide with moments into a metal.", "r²SCAN can give a metal moments that are too large, or that the real one lacks, and can choose the wrong order."], "caution": "Some of these results are doubtful; see the notes after them.", "structure": {"cell": {"a": 8.521}, "sites": [["Rb", "8c", 0.25, 0.25, 0.25], ["K", "2a", 0, 0, 0], ["Mg", "6b", 0, 0.5, 0.5], ["F", "12d", 0.25, 0, 0.5], ["F", "12e", 0.2817, 0, 0]], "relaxed_in": "r²SCAN", "starting_structure": "a calculated one from the Alexandria database"}, "values": {"magnetic_order": "ferromagnetic", "kind_of_order_is_decided_in_this_method": false, "net_moment_μB_per_formula_unit": 1.0, "magnetisation_T": 0.038, "site_moments_μB": {"F1": 0.09, "F2": 0.07}, "spin_polarisation_at_fermi_level_percent": -99, "whole_band_gap_of_the_insulating_spin_eV": 8.09, "list_of_orders": [{"order": "parallel spins", "energy_meV_per_magnetic_atom": 0}, {"order": "no moments", "energy_meV_per_magnetic_atom": 3.7}]}, "ground_state": {"method": "r²SCAN", "program": "dft", "energy_above_hull_meV_per_atom": 74}, "notes_on_the_results": {"notes": ["By their coarse meshes of k-points, the list's energies can be several meV off.", "The polarisation is averaged over about 0.1 eV, and is negative since it favours the minority spin.", "The magnetic order is undecided, since the lowest states are too close to rank with confidence. One of them has no moments, and the values are for another.", "No state is clearly lower than this one, of those found from seven collinear starts. The list's distances and energies, per F, are from rougher runs with fewer k-points, on the structure relaxed from parallel spins. With the full k-points, and relaxed only where that promised a gain, the best other state lies 3.7 meV per F higher. One rougher run, whose opposed spins are slight within the atomic spheres, ended 1.2 meV per F above parallel spins, and isn't counted among the other states.", "The ground state's Fermi level lies less than 0.1 eV below a gap of about 7.8 eV, with 1 hole between them for every 20 atoms. A functional without exact exchange, or a high symmetry, can spread out a carrier that the real crystal traps. It is a half-metal, with its gap in the majority spin."]}}